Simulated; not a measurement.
{"step": "Me-amd* → CH3NC(CH3)NCH2* + H*", "abbreviations": {"Me-amd": "N,N'-dimethylacetamidinate, C4H9N2"}, "face": "NiSi(010)", "about": "Part of a network of reactions for the thermal atomic layer deposition of NiSi on itself. The slab was cut from the crystal at rev-vdW-DF2's lattice (a = 5.156, b = 3.364, c = 5.600 Å), and is 6.7 Å thick, with its lowest 40% of atoms held and Ni and Si outermost. In rev-vdW-DF2 its surface energy is 16% above that of the lowest face that was tried, (111), at chemical potentials midway between those of the film's equilibria with its two neighbouring solids. In rev-vdW-DF2's tests of this slab with Cl, CO and an adatom, a finer k-mesh than the energies' moved an energy of adsorption by up to 0.01 eV (0.9%), a wider cell (where the site was the same) by 0.05 eV (3.9%), and more held layers by 0.03 eV (2.3%), where the percentages are of those energies' mean size. Large adsorbates in the wide cell also shift the top atoms sideways, by up to 0.5 Å, which those tests don't cover. ", "method": "Plane-wave PAW DFT in our DFT code. rev-vdW-DF2 made the structures and vibrations, from starts that learned potentials proposed, and r²SCAN+rVV10, optB88-vdW and RPBE are single points on those structures. optB88-vdW is close kin to rev-vdW-DF2, so their agreement shows little, and RPBE has no dispersion, so it binds large fragments too weakly. A star marks what is adsorbed. Each fragment is alone in its cell on a clean face, where a film that grows is crowded and rough. Energies are electronic, with no zero-point energy unless they say so. The slab is Ni40Si40, with its lowest 32 atoms held, in a cell of 1.16 nm² by 25 Å, with a dipole correction. Its k-mesh is 2×2 shifted for structures and 3×3 shifted for energies, which are extrapolated from a Gaussian smearing of 0.2 eV. Each energy had a search for lower electronic states. rev-vdW-DF2's also tested for a magnet, and the other methods have spin only where it found one. Wavenumbers are with the slab held still, so by the reduced mass the stretch of a bond to one of its atoms is too low, by up to about half where that atom is much the lighter. Reactants and products are each at their lowest found, and apart, from runs that aren't among those timed here. Atoms count as bonded within 1.22 times the sum of their covalent radii plus 0.1 Å, and hollows of different stacking aren't told apart.", "search": "The learned potential PET-MAD began 18 scans and 40 guesses with the bonds half made, and refined the lowest, which it also tried at 24 other places. Another learned potential climbed from 32 copies of the lowest tops. DFT tried 3 of the lowest paths, and a lower one may exist. Moves between sites and conformers are taken to be faster than the step. One calculator jumped between all these structures, which is the likely cause of any warning on its trajectory's energy.", "known_errors": ["Against 15 barriers of small molecules on Ru, Rh, Ir and NiAl, derived from measurements (three are those of functionals that match molecular beams, one of them RPBE), the mean absolute error was 0.41 eV (46% of the mean size) in rev-vdW-DF2, 0.50 (55%) in r²SCAN+rVV10, 0.35 (39%) in optB88-vdW and 0.16 (18%) in RPBE. On average rev-vdW-DF2 put the 7 from the gas 0.56 eV (77%) too low, the 5 splittings on the surface 0.29 eV (31%) too low and the 3 recombinations 0.28 eV (22%) too high. In rev-vdW-DF2, 29 differences between them of over 0.2 eV (0.87 on average) were 58% off, and 86% had the right sign. So rev-vdW-DF2 missed our pass mark (0.2 eV and 25%, with differences under 50% off and 85% right in sign). RPBE met it. Trends between faces are barely tested. No measured case had a halogen, a precursor or a large ligand, or was on Mo or a silicide.", "A random 162 steps were searched again on PET-MAD alone, about three times as hard and from another seed. In rev-vdW-DF2 its top was over 0.1 eV lower (about 14% of a typical barrier) in 24, and that much higher in 11. Only 10 of the lower ones were converged saddles that lead to the products, and those were at most 0.5 eV lower.", "As a test of the program alone, VASP made r²SCAN+rVV10 single points on the same structures for 1099 steps of smaller fragments without spin. Its barriers differed from our DFT code's by a mean 0.004 eV (0.6% of their mean size), and by at most 0.03."], "outcome": "The top is a saddle that was converged on DFT's forces, with a negative curvature along its mode. DFT relaxations from its two sides gave the structures before and after it. Those could stop at 0.05 eV/Å, so either may be a shelf and no true minimum.", "top_above_the_reactants_eV": {"rev-vdW-DF2": 1.18, "r²SCAN+rVV10": 1.19, "optB88-vdW": 1.22, "RPBE": 1.48, "range": "0.30 eV, 24% of their mean size (0.04 eV without RPBE)"}, "reaction_energy_eV": {"rev-vdW-DF2": -0.35, "r²SCAN+rVV10": -0.51, "optB88-vdW": -0.34, "RPBE": -0.2, "range": "0.31 eV, 89% of their mean size (0.17 eV without RPBE)", "signs": "agree"}, "rates": {"about": "By transition-state theory, at kT/h over the highest in free energy of the top and the two sides, with no tunnelling, diffusion or count of equivalent paths. Where two fragments meet, a constant is per site, and is to be multiplied by both coverages. The adsorbate's atoms vibrate harmonically on a rigid slab, with imaginary modes and those under 50 cm⁻¹ raised to that, which understates the entropy of what is loosely bound.", "°C": [200, 300, 400], "forward": {"rev-vdW-DF2_zero_point_change_to_the_top_eV": -0.2, "rev-vdW-DF2_prefactor_over_the_top_at_300_°C_per_s": "2.0e+12", "log10_rate_constant_per_s": {"rev-vdW-DF2": [1.9, 3.7, 5.0], "r²SCAN+rVV10": [1.8, 3.6, 5.0], "optB88-vdW": [1.5, 3.4, 4.8], "RPBE": [-1.4, 1.1, 2.8], "range": [3.3, 2.6, 2.2], "range_without_RPBE": [0.4, 0.3, 0.2]}}, "backward": {"rev-vdW-DF2_zero_point_change_to_the_top_eV": -0.09, "rev-vdW-DF2_prefactor_over_the_top_at_300_°C_per_s": "6.6e+12", "log10_rate_constant_per_s": {"rev-vdW-DF2": [-2.6, 0.1, 2.1], "r²SCAN+rVV10": [-4.4, -1.3, 0.8], "optB88-vdW": [-2.9, -0.1, 1.9], "RPBE": [-4.2, -1.2, 0.9], "range": [1.8, 1.4, 1.3], "range_without_RPBE": [1.8, 1.4, 1.3]}}}, "in_rev-vdW-DF2": {"apart": {"Me-amd*": "N to 1 Si (×2)", "CH3NC(CH3)NCH2*": "C to 1 Si; N to 1 Si (×2)", "H*": "H to 1 Si"}, "along_the_path": {"before": {"eV_against_the_top_on_the_structures_mesh": -0.44, "parting_C1–H3_Å": 1.11, "bonded": "N to 1 Si (×2); C to 1 Ni and 1 Si"}, "top": {"eV_against_the_top_on_the_structures_mesh": 0.0, "parting_C1–H3_Å": 1.64, "bonded": "H to 1 Si; N to 1 Si (×2); C to 1 Ni and 1 Si"}, "after": {"eV_against_the_top_on_the_structures_mesh": -0.08, "parting_C1–H3_Å": 2.28, "bonded": "H to 1 Si; N to 1 Si (×2); C to 1 Ni and 1 Si"}}, "at_the_top": {"bonds_to_the_slab_Å": {"H3–Si(s)": [1.59], "N5–Si(s)": [1.86], "C6–Ni(s)": [2.12], "C6–Si(s)": [2.39], "N11–Si(s)": [1.72]}, "own_bonds_Å": {"C1–N5": 1.33, "N5–C6": 1.46, "C6–C7": 1.52, "C6–N11": 1.46, "N11–C12": 1.45}, "bader_charge_e": -1.78, "bader_charges_e": {"C1": 0.51, "N5": -1.4, "C6": 0.45, "C7": 0.02, "N11": -1.43, "C12": 0.34}, "work_function_eV": {"clean": 5.01, "with_it": 4.14}, "d_band_centre_of_the_bonded_atoms_when_clean_eV": -1.77, "largest_move_of_a_slab_atom_Å": 0.16, "wavenumbers_cm-1": "449i 54 109 129 156 213 226 267 305 326 359 388 483 526 555 610 664 746 855 890 958 1007 1057 1068 1082 1147 1180 1211 1309 1344 1390 1416 1423 1426 1437 1446 1562 2854 2876 2952 2983 2987 3003 3032 3110", "structure_Å": "C1 0.00 0.00 2.30; H2 0.58 0.13 3.22; H3 0.68 1.24 1.47; H4 -0.96 0.52 2.21; N5 0.17 -1.09 1.56; C6 1.29 -2.00 1.71; C7 2.15 -1.75 2.93; H8 2.63 -0.76 2.90; H9 2.95 -2.50 2.96; H10 1.56 -1.83 3.87; N11 0.75 -3.36 1.65; C12 -0.25 -3.80 2.59; H13 0.04 -3.54 3.62; H14 -1.25 -3.37 2.39; H15 -0.34 -4.90 2.53; Si(s) 1.26 1.56 0.02; Si(s) -0.82 -1.08 -0.02; Si(s) 1.25 -3.71 0.04; Ni(s) 2.62 -1.89 0.06"}}, "run_times": ["a search for a fragment's poses with the learned potential PET-MAD (95 atoms): 751 s on 16 vCPUs (AMD EPYC).", "a search for a step's saddles with the learned potential PET-MAD (95 atoms): 917 s on 16 vCPUs (Intel Xeon).", "rev-vdW-DF2 search for a saddle and its ends in our DFT code, with the learned potential PET-MAD choosing the steps, 2 runs (95 atoms): 800 to 989 s each on 16 vCPUs (Intel Xeon).", "rev-vdW-DF2 relaxation of a slab in our DFT code (80 atoms): 40 s on 16 vCPUs (Intel Xeon).", "rev-vdW-DF2 single point on a slab in our DFT code, with a search for lower electronic states, 3 runs (80 to 95 atoms): 38 to 545 s each on 16 vCPUs (Intel Xeon).", "r²SCAN+rVV10 single point on a slab in our DFT code, with a search for lower electronic states, 2 runs (80 to 95 atoms): 218 to 477 s each on 16 vCPUs (Intel Xeon).", "optB88-vdW single point on a slab in our DFT code, with a search for lower electronic states, 2 runs (80 to 95 atoms): 35 to 114 s each on 16 vCPUs (AMD EPYC, Intel Xeon).", "RPBE single point on a slab in our DFT code, with a search for lower electronic states, 2 runs (80 to 95 atoms): 28 to 54 s each on 16 vCPUs (AMD EPYC).", "searches for saddles and their ends with a learned potential, and not DFT (95 atoms): 36 s on one shared H100.", "rev-vdW-DF2 force constants of an adsorbate by finite differences in our DFT code, 3 runs (95 atoms): 468 to 627 s each on 16 vCPUs (AMD EPYC, Intel Xeon)."]}